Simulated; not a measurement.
{"formula": "TiRh", "space_group": "P4/mmm", "property": "relaxed structure and ground state", "method": {"name": "optB88-vdW", "program": "VASP 6.6.1", "in_general": "The crystal is relaxed with density functional theory in VASP, a plane-wave PAW code, using optB88-vdW, a nonlocal van der Waals functional, with spin. DFT starts from a learned potential's guess (PET-MAD or PET-OMat) where that lies near the starting structure, and from the starting structure too where the guess goes far. A few collinear magnetic orders are tried wherever a moment survives, and the relaxation keeps the starting symmetry unless such an order lowers it. All this is at 0 K, for perfectly ordered crystals, without zero-point energy, spin–orbit coupling or a Hubbard U. VASP gives the energies, forces and stresses, and our own optimiser moves the atoms and the cell, with the stress corrected for the finite cutoff."}, "values": {"volume_Å3_per_atom": 14.88, "density_g_per_cm3": 8.41, "formation_energy_eV_per_atom": -0.763, "band_gap_eV": 0.0, "magnetic_order": "none"}, "structure": {"cell": {"a": 2.953, "c": 3.414}, "sites": [["Ti", "1a", 0, 0, 0], ["Rh", "1d", 0.5, 0.5, 0.5]], "relaxed_in": "optB88-vdW", "starting_structure": "a calculated one from the Materials Project", "before_relaxation": {"space_group": "P4/mmm", "cell": {"a": 2.941, "c": 3.411}, "sites": [["Ti", "1a", 0, 0, 0], ["Rh", "1d", 0.5, 0.5, 0.5]]}}, "notes_on_the_results": {"notes": ["Relaxed TiRh: space group P4/mmm, 2 atoms in the primitive cell, 14.88 Å³ per atom, 8.41 g/cm³", "Neighbours: Ti has 8 Rh at 2.70 Å and 6 Ti (4 at 2.95 and 2 at 3.41 Å). Rh has 8 Ti at 2.70 Å and 4 Rh at 2.95 Å [cuboctahedron].", "Formation energy: −0.763 eV per atom, from hcp Ti (space group P6_3/mmc) and fcc Rh (space group Fm-3m).", "Magnetism: no moments. No lower state came from starting with parallel or opposed spins.", "Band gap (optB88-vdW): none, so it is a metal. The density of states at the Fermi level, averaged over about 0.1 eV, is 1.38 per eV per atom."]}, "run_times": {"this_calculation": ["VASP, optB88-vdW single point, 10 runs (light settings): from 14 s (2 atoms, 1,458 k-points) to 81 s (4 atoms, 686 k-points, spin-polarised) on 16 vCPUs, summing to 6.1 min.", "The learned potential PET-OMat, finite-difference Hessian to precondition DFT's relaxation, 2 runs (2 atoms): 9 s each on 4 vCPUs (AMD EPYC).", "VASP, optB88-vdW relaxation, 2 runs (2 atoms): 58 s (1,536 k-points, 3 steps) and 2.0 min (3,600 k-points, 4 steps) on 16 vCPUs.", "VASP, optB88-vdW single point with band energies (2 atoms, 1,452 k-points, bands at 326 k-points): 36 s on 16 vCPUs (AMD EPYC).", "Together these used 2.6 vCPU-hours."]}}